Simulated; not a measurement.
{"formula": "Pb3Zn3WO6(PO4)2", "space_group": "P321", "property": "band gap under pressure", "method": {"name": "r²SCAN, from cells of slightly less and more volume with the shape and atoms relaxed, at 0 K", "program": "dft", "known_error": "In our tests of r²SCAN on nine mostly stiff crystals without moments, the gap's dE/d ln V was on average 1.0 eV from the measured one and its dE/dP 7 meV per GPa, though a soft crystal's error per GPa can be many times that."}, "notes": ["The slopes leave out spin–orbit coupling, which can change them.", "The remaining notes are on the crystal's structure and ground state.", "In a wide-gap oxide of Ti, V, Nb, Ta, Mo or W, the gap in r²SCAN is typically 0 to 15% below the measured edge of absorption, by our tests.", "With spin–orbit coupling a gap in r²SCAN is usually too narrow, so it needn't be nearer the real one than the gap without."], "caution": "Some of these results are doubtful; see the notes after them.", "values": {"gap_slope_with_pressure_meV_per_GPa": null, "gap_slope_with_log_volume_eV": null, "least_direct_gap_slope_with_log_volume_eV": null, "hydrostatic_bulk_modulus_GPa": 84.8}, "structure": {"cell": {"a": 8.413, "c": 5.159}, "sites": [["Pb", "3e", 0.4042, 0, 0], ["Zn", "3f", 0.7481, 0, 0.5], ["W", "1a", 0, 0, 0], ["P", "2d", "1/3", "2/3", 0.5523], ["O", "2d", "1/3", "2/3", 0.2574], ["O", "6g", 0.0901, 0.2145, 0.2143], ["O", "6g", 0.1963, 0.7207, 0.6683]], "relaxed_in": "r²SCAN", "starting_structure": "a measured one from the Crystallography Open Database"}, "ground_state": {"method": "r²SCAN", "program": "dft", "energy_above_hull_meV_per_atom": 0, "band_gap_eV": 3.61, "band_gap_with_spin_orbit_eV": 3.46, "magnetic_order": "none"}, "notes_on_the_results": {"notes": ["With 2% less and more volume (steps of 0.02 in ln V), and the shape and atoms relaxed, the pressure changes by +1.78 and −1.61 GPa, which is a bulk modulus of 84.8 GPa. Each 1% of volume changes a by 0.38% and c by 0.24%.", "The r²SCAN gap changes by −23 meV when squeezed and by +15 meV when stretched. Those make no single slope. The squeezed side alone gives a dE/d ln V of 1.17 eV and the stretched side 0.73, and neither counts as a result.", "The least direct gap changes by −16 meV when squeezed and by +7 meV when stretched. Those make no single slope. The squeezed side alone gives a dE/d ln V of 0.78 eV and the stretched side 0.35, and neither counts as a result."]}, "run_times": {"this_property": ["r²SCAN relaxation in a fixed cell, 5 runs (23 atoms, 175 k-points): from 22 s (2 steps) to 39 s (5 steps) on 16 vCPUs (AMD EPYC), summing to 2.5 min.", "r²SCAN single point with band energies, 3 runs (23 atoms, 36 k-points): from 27 s (bands at 16 k-points) to 27 s (bands at 17 k-points) on 4 vCPUs (AMD EPYC), summing to 81 s.", "Together these used 45 vCPU-minutes."]}}